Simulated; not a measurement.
{"formula": "LaMg9Ag3", "space_group": "C2/m", "property": "Bader charges", "method": {"name": "r²SCAN, with Bader's analysis of an all-electron density by linearised augmented plane waves (LAPW), on the structure that was relaxed by PAW", "program": "The DFT code, after a first analysis in the DFT code", "known_error": "LAPW is used since a first analysis by PAW showed a very flat density between the atoms. There a small change of the density can create, remove or multiply the electrons outside the atoms, and the DFT code warns that even a small error or strain can change an atom's charge by over 1 e. We give no figure for LAPW's own error, and these values are for one functional, one volume and one k-mesh, and for its default basis. A larger basis can still change or remove a faint maximum."}, "notes": ["Sites are numbered by element in the order of the structure's list, and are given only where an element's atoms differ by 0.05 e or more.", "A Bader charge is not an oxidation state: in a salt it's usually smaller, and in an alloy it also counts how the atoms share the space.", "Our own script averages the atoms' charges, and gives any maximum of the density on a bond between two like atoms of a non-metal or metalloid to those atoms.", "Electrons between the atoms, as in an electride, count as an atom's unless the density has a maximum there."], "structure": {"cell": {"a": 5.605, "b": 14.373, "c": 7.463, "beta": 109.37}, "sites": [["La", "2a", 0, 0, 0], ["Mg", "2c", 0, 0, 0.5], ["Mg", "8j", 0.0955, 0.3896, 0.214], ["Mg", "8j", 0.1621, 0.1781, 0.3411], ["Ag", "2d", 0, 0.5, 0.5], ["Ag", "4e", 0.25, 0.25, 0]], "relaxed_in": "r²SCAN", "starting_structure": "a calculated one from the Alexandria database"}, "values": {"mean_charges_e": {"La": 1.08, "Mg": 1.0, "Ag": -3.26}, "charges_of_unlike_sites_e": {"Mg1": 1.05, "Mg2": 1.04, "Mg3": 0.96, "Ag1": -4.72, "Ag2": -2.53}, "mean_basin_volumes_Å3": {"La": 28.7, "Mg": 12.2, "Ag": 47.3}, "electrons_outside_the_atoms_per_formula_unit": 0.3}, "ground_state": {"method": "r²SCAN", "program": "dft", "energy_above_hull_meV_per_atom": 0, "magnetic_order": "none"}, "notes_on_the_results": {"notes": ["The density has maxima away from the nuclei, whose 0.30 electrons per formula unit belong to no atom.", "Those maxima are faint: on the way to a nearby nucleus the density falls by at most 0.055%. The charges of a formula unit's atoms add up to the electrons outside the atoms, and so depend on them too.", "No other run in this record confirms LAPW's figures."]}, "run_times": {"this_property": ["r²SCAN single point with Bader charges (13 atoms, 375 k-points): 27 s on 16 vCPUs (AMD EPYC).", "r²SCAN all-electron LAPW single point with Bader charges (13 atoms, 375 k-points): 8.8 min on 4 vCPUs (Intel Xeon).", "Together these used 42 vCPU-minutes."]}}